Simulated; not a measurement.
{"formula": "HfVFe4", "space_group": "F-43m", "property": "electric field gradients and quadrupole couplings", "method": {"name": "r²SCAN", "program": "dft", "known_error": "In our tests on 74 crystals, none a known magnet or with a U, 83 quadrupole couplings lay typically 10% from the measured ones, but small ones can be far off, and in four salts with nearly degenerate d orbitals Fe's Mössbauer splittings were mostly 1.6 to 3 times too large."}, "notes": ["The gradients are for atoms at rest. Vzz is the tensor's principal value of largest size.", "Spin–orbit coupling is left out, which can move the gradients at and beside Hf. In our tests it moved some heavy elements' by next to nothing, and Bi's in Bi₂Se₃ by over half.", "The gradients are those of the magnetic state, whose order, uneven filling of the orbitals or slight distortion can give a site a gradient or an asymmetry that the structure's symmetry forbids. Where it makes a site's atoms differ, the largest is given.", "The remaining notes are on the crystal's structure and ground state.", "r²SCAN puts the magnetic metals Cr, Fe and Co too low in energy beside many of their compounds, so one that has been made can seem unstable, most of all where that element is among its competing phases.", "r²SCAN can give a metal moments that are too large, or that the real one lacks, and can choose the wrong order."], "structure": {"cell": {"a": 6.891}, "sites": [["Hf", "4a", 0, 0, 0], ["V", "4c", 0.25, 0.25, 0.25], ["Fe", "16e", 0.6245, 0.6245, 0.6245]], "relaxed_in": "r²SCAN", "starting_structure": "a calculated one from the Alexandria database"}, "values": {"sites": {"Hf": {"Vzz_1e21_V_per_m2": 0.0}, "V": {"Vzz_1e21_V_per_m2": 0.0}, "Fe": {"Vzz_1e21_V_per_m2": -6.34, "asymmetry": 0.0, "Vzz_axis": "along ⟨111⟩"}}}, "ground_state": {"method": "r²SCAN", "program": "dft", "energy_above_hull_meV_per_atom": 83, "magnetic_order": "ferrimagnetic"}, "notes_on_the_results": {"notes": ["Among the atoms of Fe, Vzz lies along 4 different directions.", "By Löwdin's projections, Fe's d orbitals hold 6.77 electrons, and dxy + dx²−y² − (dxz + dyz)/2 − dz² is −0.10, with z along the axis of Vzz. These counts move charge from anions to cations, so they compare only between sites with like neighbours, and to about 0.03 electron. A positive imbalance makes Vzz more positive, but uneven p orbitals, which aren't counted, often outweigh it."]}, "run_times": {"this_property": ["r²SCAN single point with electric field gradients (6 atoms, 17×17×17 k-mesh, spin-polarised): 43 s on 16 vCPUs (AMD EPYC).", "r²SCAN single point with electric field gradients (6 atoms, 13×13×13 k-mesh, spin-polarised): 66 s on 4 vCPUs (AMD EPYC).", "r²SCAN single point (6 atoms, 10×10×10 k-mesh, spin-polarised): 43 s on 4 vCPUs (AMD EPYC).", "Together these used 19 vCPU-minutes."]}}